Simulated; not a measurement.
{"formula": "Sb8Se3S9", "space_group": "P-1", "property": "point defect", "of": {"defect": "interstitial S"}, "method": {"name": "r²SCAN+rVV10 supercell at one k-point, searched from several starting structures in PBEsol, corrected for its size, and set against HSE06's band edges", "program": "VASP 6.6.1, with our DFT code for the band edges and the permittivity, and pydefect 0.10.1 for the correction", "known_error": "This sort of defect wasn't checked systematically, but donors' levels deeper than 0.1 eV were 0.4 eV from measured ones on average, and anion vacancies' 0.6 eV; formation energies were 0.5 eV off for Schottky and Frenkel pairs, nearly all in halides, and a like calculation of neutral oxygen vacancies was 0.8 eV off."}, "notes": ["Charges from +4 to −2 were calculated, in a supercell of 80 atoms whose images lie 12.2 Å apart. There, at one mean-value k-point, away from Γ, VASP relaxed 23 defect structures with PBEsol, and then, with r²SCAN+rVV10, the best at each charge that the defect held. A relaxation stops, often at its first step in the second functional, once it is predicted to gain under 4 meV more in the first or 8 meV in the second, and that gain is counted. One that runs out of steps may have up to 50 meV left. The size correction (after Kumagai and Oba) uses a static permittivity of 12 to 106 by axis.", "Each charge's spin was chosen in PBEsol, at a k-point that splits degenerate levels, so a higher one may be the true one. Only its likeliest places were calculated, so a lower one may have been missed. Only the nearest neighbours are listed, so longer bonds may be left out.", "The remaining notes are on the crystal's structure and ground state.", "The gap in r²SCAN+rVV10 is typically 20 to 30% too narrow, by our tests."], "caution": "Some of these results are doubtful; see the notes after them.", "values": {"host_band_gap_eV": 1.68, "stable_charges": [4, 0, -2], "further_charges_may_be_stable": true, "transition_levels": [{"charges": "+4/0", "above_valence_band_eV": 0.42, "below_conduction_band_eV": 1.26}, {"charges": "0/-2", "above_valence_band_eV": 1.1, "below_conduction_band_eV": 0.58}], "formation_energy_with_fermi_level_at_valence_band_top_eV": {"+4": -0.84, "+3": -0.38, "+2": 0.12, "+1": 0.83, "0": 0.84, "-1": 2.73, "-2": 3.05}, "formation_energy_with_fermi_level_in_mid_gap_eV": 0.84, "growth_for_these_energies": {"favours_the_defect": "most", "chemical_potentials_from_elements_at_0_K_eV": {"S": -0.05}, "in_equilibrium_with": ["elemental Se", "solid Sb₂S₃ from the Materials Project"]}, "opposite_growth": {"chemical_potentials_from_elements_at_0_K_eV": {"S": -0.53}, "in_equilibrium_with": ["elemental Sb", "solid Sb₂Se₃ from the Materials Project"], "adds_to_formation_energy_eV": 0.48}, "capture_of_a_carrier": {"charge_before": 4, "captures": "electron", "zero_phonon_line_eV": 1.22, "relaxation_energy_eV": 0.32, "mean_phonon_energy_meV": 27, "huang_rhys_factor": 11.7, "classical_barrier_to_nonradiative_capture_eV": 0.64, "emission_peak_if_radiative_eV": 0.9, "emission_width_at_300_K_eV": 0.31}}, "structure": {"cell": {"a": 7.746, "b": 11.295, "c": 12.222, "alpha": 90.31, "beta": 108.35, "gamma": 90}, "sites": [["Sb", "2i", 0.0511, 0.4671, 0.3536], ["Sb", "2i", 0.113, 0.3342, 0.9701], ["Sb", "2i", 0.1396, 0.8228, 0.5312], ["Sb", "2i", 0.2049, 0.96, 0.1508], ["Sb", "2i", 0.3083, 0.0334, 0.8532], ["Sb", "2i", 0.3606, 0.168, 0.473], ["Sb", "2i", 0.3928, 0.6721, 0.0293], ["Sb", "2i", 0.4448, 0.5336, 0.6462], ["Se", "2i", 0.0186, 0.1958, 0.7832], ["Se", "2i", 0.0961, 0.8691, 0.944], ["Se", "2i", 0.2711, 0.3048, 0.2863], ["S", "2i", 0.0633, 0.0613, 0.3783], ["S", "2i", 0.1461, 0.3757, 0.5458], ["S", "2i", 0.187, 0.5591, 0.1204], ["S", "2i", 0.2284, 0.6893, 0.7044], ["S", "2i", 0.3143, 0.4431, 0.8739], ["S", "2i", 0.3492, 0.6203, 0.4515], ["S", "2i", 0.3983, 0.1231, 0.0468], ["S", "2i", 0.4345, 0.9414, 0.6212], ["S", "2i", 0.4776, 0.8063, 0.2051]], "relaxed_in": "r²SCAN+rVV10", "starting_structure": "an ordered model of a disordered alloy, made by putting other elements into a structure from the Materials Project or the Crystallography Open Database and relaxing it with the learned potential PET-OMat"}, "ground_state": {"method": "r²SCAN+rVV10", "program": "our DFT code", "energy_above_hull_meV_per_atom": 4, "magnetic_order": "none"}, "notes_on_the_results": {"notes": ["Aligned by the mean electrostatic potential, HSE06's valence-band top lies 0.23 eV below r²SCAN+rVV10's, and its conduction-band bottom 0.16 eV above r²SCAN+rVV10's, whose gap is 1.29 eV with the supercell's settings. These values leave out spin–orbit coupling, which narrows the ground state's gap by 0.04 eV. Unless it is said below, a deep level stays put while those edges move, so its depth changes by that edge's shift.", "The level (+4/0) takes more than one electron at once (negative U), and there the charge +3 lies 0.04 eV higher, +2 lies 0.12 eV higher and +1 lies 0.41 eV higher. The level (0/−2) takes more than one electron at once (negative U), and there the charge −1 lies 0.78 eV higher.", "At a charge of −2, it has 4 Sb at 2.51 to 2.79 Å and 2 S at 2.89 Å. At a charge of 0, it has 1 S at 2.03 Å and 1 Sb at 2.48 Å, and one S atom has moved 1.1 Å away from it. At a charge of +4, it has 1 S at 2.00 Å, and one Se atom has moved 1.0 Å away from it.", "At a charge of +2 it or the atoms near it can rearrange, but the best such structure that was found misses being stable by 0.12 eV where it comes nearest: it has 1 S at 2.07 Å and 1 Se at 2.37 Å, and one Se atom has moved 0.8 Å away from it.", "These energies put the crystal 4 meV per atom above its competing phases of other formulas, which is within the functional's error, so it is taken as level with them, which narrows the chemical potentials' range or fixes them. From its element at 0 K, whatever else that would form, it costs 0.05 eV less.", "At a charge of +4 the defect can capture an electron from the conduction-band bottom, which frees 1.22 eV. The atoms then move, by 3.4 amu^½ Å in mass-weighted distance, and give 0.32 eV to phonons, so the emission peaks at 0.90 eV. Of that relaxation, 0.11 eV is the correction for the cell's size, mostly for the ions' polarisation beyond it. The motion and its forces are only those within the cell. By the forces that set off that motion, the phonons' mean energy is 27 meV, and so the Huang–Rhys factor is 12. That makes the band 0.22 eV wide at half its height in the cold, and 0.31 eV at 300 K. The two states' parabolas cross 0.64 eV up, which is the classical barrier to capture without light. Any error in HSE06's gap passes into these energies. This capture is at the level (+4/+3), 0.46 eV above the valence-band top and 1.22 eV below the conduction-band bottom. That isn't among the levels above, since the state at a charge of +3 misses being stable by 0.04 eV where it comes nearest. In that state, with one unpaired electron and 45% of the atoms' spin on two S and one Sb, it has 1 S at 2.02 Å, and one Se atom has moved 1.0 Å away from it. Stiff modes rule the phonons' mean energy, so the Huang–Rhys factor is a lower bound. In our tests in GaN, this method's emission peaks were 0.15 to 0.9 eV too low.", "The search stops at a charge of +4, though the defect has more electrons to lose. So a level may be missing, and the formation energy too high where the Fermi level is low.", "With the Fermi level less than 0.21 eV above the valence-band top, or less than 0.16 eV below the conduction-band bottom, its energy is below zero, so it would form until it had pushed the Fermi level back."]}, "run_times": {"this_property": ["Our DFT code, r²SCAN single point, 2 runs (40 atoms): 12 s (12 k-points) and 31 s (45 k-points) on 16 vCPUs (AMD EPYC).", "Our DFT code, r²SCAN single point with band energies, 6 runs (40 atoms): from 18 s (12 k-points, bands at 15 k-points) to 62 s (12 k-points, bands at 69 k-points) on 16 vCPUs (AMD EPYC), summing to 3.8 min.", "Our DFT code, HSE06 single point with band energies (40 atoms, 6 k-points, bands at 5 k-points): 7.8 min on 32 vCPUs (AMD EPYC).", "Our DFT code, r²SCAN DFPT Γ-point phonons, permittivity and Born charges with their ground state (40 atoms, 24 k-points, further k-points of its own for the field's response): 13 min on 16 vCPUs (AMD EPYC).", "Our DFT code, r²SCAN DFPT Γ-point phonons with their ground state (40 atoms, 90 k-points): 33 min on 16 vCPUs (AMD EPYC).", "pydefect, finite-size charge corrections, 35 runs: 2 to 8 s each on 4 vCPUs, summing to 2.3 min.", "Its runs, timed or not, include those on the perfect crystal, and any on an element, but not those behind its hull of competing phases."]}}